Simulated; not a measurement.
{"formula": "K4BiPu3S8", "space_group": "R-3m", "property": "magnetic ground state among collinear orders", "method": {"name": "r²SCAN+rVV10", "program": "dft", "known_error": "On compounds of Ce, Yb and the actinides in our tests, it told rightly whether a magnet has a net moment or is an antiferromagnet in 29 of 41, and gave moments to 30 of 43 that have no magnetic order."}, "notes": ["The moments are spins alone, and a site's is that within a sphere whose radius is about 0.4 of its atom's shortest bond.", "A label such as S1 counts that element's sites, in the structure's order.", "The values with spin–orbit coupling rest on a further run, with no atom moved and the spins started along c. All the others leave it out. A small change in an actinide's spin doesn't show that the coupling matters little.", "A partly filled 5f shell has several states in r²SCAN, and a calculation can end in one that is up to 0.1 eV per atom above the lowest, with another gap and another ranking of the magnetic orders.", "The moments on plutonium are the spins alone, without the orbital moment, which opposes the spin and is usually as large or larger. The real moments on plutonium, and their order, may be quite different, or they may vanish. With five 5f electrons plutonium's real moment is about 1 μB at most, and with six it is zero, so a larger spin here doesn't mean a larger real moment.", "r²SCAN puts the filled 5f levels of plutonium too high and the empty ones too low, so the real gap may be much wider than r²SCAN's.", "With spin–orbit coupling a gap in r²SCAN+rVV10 is usually too narrow, so it needn't be nearer the real one than the gap without."], "caution": "Some of these results are doubtful; see the notes after them.", "structure": {"cell": {"a": 8.268, "c": 21.718}, "sites": [["K", "3a", 0, 0, 0], ["K", "9e", 0.5, 0, 0], ["Bi", "3b", 0, 0, 0.5], ["Pu", "9d", 0.5, 0, 0.5], ["S", "6c", 0, 0, 0.2354], ["S", "18h", 0.1651, 0.8349, 0.0972]], "relaxed_in": "r²SCAN+rVV10", "starting_structure": "a calculated one from the Alexandria database"}, "values": {"magnetic_order": "ferromagnetic", "kind_of_order_is_decided_in_this_method": false, "net_moment_μB_per_formula_unit": 15.0, "magnetisation_T": 0.41, "site_moments_μB": {"Pu": 4.75, "S1": -0.07, "S2": -0.04}, "with_spin_orbit": {"sizes_of_spin_moments_μB": {"Pu": 4.57}, "net_spin_moment_μB_per_formula_unit": 14.55}, "without_it_on_the_same_k_points": {"sizes_of_spin_moments_μB": {"Pu": 4.75}, "net_spin_moment_μB_per_formula_unit": 15.0}, "list_of_orders": [{"order": "parallel spins", "energy_meV_per_magnetic_atom": 0}, {"order": "spins opposed in none of the Pu–Pu pairs at 4.13 Å and all at 7.62 Å", "energy_meV_per_magnetic_atom": 0.1}, {"order": "spins opposed in 1/3 of the Pu–Pu pairs at 4.13 Å and 5/6 at 7.62 Å", "energy_meV_per_magnetic_atom": 11.2}, {"order": "spins opposed in 1/3 of the Pu–Pu pairs at 4.13 Å and 2/3 at 7.62 Å", "energy_meV_per_magnetic_atom": 11.2}]}, "ground_state": {"method": "r²SCAN+rVV10", "program": "dft", "energy_above_hull_meV_per_atom": 0}, "notes_on_the_results": {"notes": ["By their coarse meshes of k-points, the list's energies can be several meV off.", "The magnetic order is undecided, since the lowest states are too close to rank with confidence. One of them has opposed spins and no net moment, and the values are for another.", "This is the lowest state found from seven collinear starts. The list's distances and energies, per Pu, are from rougher runs with fewer k-points, on the structure relaxed from parallel spins. With the full k-points, and relaxed only where that promised a gain, the best other state lies 0.1 meV per Pu higher. The list leaves out further states, from +19.6 up."]}}